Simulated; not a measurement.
{"film": "amorphous In–Ge oxide (In:Ge = 5:1)", "defect": "one added H", "series": "Added H atoms in amorphous In–Ge oxide (In:Ge = 5:1), from site to site", "method": "Plane-wave PAW DFT in our DFT code, at the one k-point (¼, ¼, ¼) and at the film's own fixed lattice. r²SCAN found the structures, with the middle of a smooth cutoff at 330 eV in the searches and then at 540 eV. HSE06, DD-PBE0 and HISS are single points at those structures, at 510 eV. DD-PBE0 has 1/ε∞ = 0.26 of exact exchange, by the film's calculated ε∞, and HISS is a double range-separated hybrid. An even number of electrons was relaxed without spin, and then tested for a lower magnetic state in r²SCAN, but in the hybrids only at saddles with a narrow gap. \"HSE06, relaxed\" is no single point, but has each structure converged again in HSE06. At each charge DFT relaxed starting structures about the site, and for a full shell that stayed there a learned potential proposed more. The lowest form at the site was taken, which needn't be the lowest in the cell. Where hops were searched, it then settled, step by step, into any lower minimum that it reaches with its electrons kept, either over less than 0.2 eV or, if that minimum is no hop away, by a way no higher than its lowest hop. Values are for the settled form unless they say otherwise. H was searched throughout one sphere, of radius 3.5 Å about an O, so its forms lie at different places. At +1 it's a hydroxyl. At −1 it was searched as H⁻ on metal, and separately as a hydroxyl beside two electrons that metals trap within 4.2 Å of the H, and a level takes the lower of those in each method unless it says otherwise. That second search mostly began by drawing two metals together as the O between them made way, or by making room for a lone pair on any Sn, Sb or Ge. It had no learned potential, hops or settling, so how fast its form arises is unknown, and charge 0 wasn't started from it. A formation energy has the Fermi level at the conduction edge, counts O from ½O₂ and H from ½H₂ at rest, and has Kumagai and Oba's correction for a charge's images. A level (q/q′) is the Fermi level at which those charges tie. Levels are counted from the same method's conduction edge in the perfect cell, with its atoms at rest, so a negative one is in the gap and a positive one in the band. That edge is at Γ, from a 2×2×2 mesh. Electrons that spread over more than a quarter of the atoms are the band's, and give no value. Atoms' shares and charges, lengths and harmonic wavenumbers are r²SCAN's. A free energy adds the ideal gas and three modes for each atom that comes or goes, and no other change in the film's vibrations or edges. To see whether the glass itself had relaxed, each full shell's form was undone, with any missing O put back in the best of up to 25 holes. A form one hop away wasn't, and may include such a gain. It's the end of one of the lowest few hops, and others may end lower. A metal counts as bonded to O and to H within 2.65 and 2.45 Å for In and 2.35 and 2.1 Å for Ge. A bond to O is broken or made if it passes that by 0.15 Å on both sides. Coordinates are in Å from the O, the vacant site, the H or the middle of two H.", "film's_making": "The film is modelled by 6 cubic and periodic cells of 155 atoms, with no surface and no hydrogen of their own. They're fully oxidised (In at +3, Ge at +4), so no cation dopes them, and they have no carriers. A learned potential cooled each from a melt, at 30 K/ps from 1,900 to 700 K, at no pressure. Its cations began mixed at random, and cells so small can't show whether they would separate. 1 more of this film's cells was dropped for beginning to crystallise. r²SCAN relaxed the cells to zero pressure, though a cube keeps a shear stress, mostly of 1 to 2 GPa, and aged them: it put a vacancy (neutral, and +2) or a proton at each O, or a hydride beside each metal atom, relaxed, undid that and relaxed again, and kept forms that were over 0.04 eV lower with no O–O or metal–metal bond. A wider search can still find lower ones. A sputtered or ALD film isn't made so, and its structure may differ.", "known_errors": "A random sample of defects was repeated, across some tens of amorphous oxides of In or Sn with various other cations. At the same structures, 34 r²SCAN levels differed in VASP by 0.03 eV, and 70 formation energies by 0.05 (root mean squares; 2 and 4% of the gap). From each method's conduction edge, 136 levels lay on average 0.53 eV higher in r²SCAN than in the RPA with G₀W₀'s edge, and 0.38 higher in HSE06 (20 and 14% of G₀W₀'s gap). DD-PBE0's and HISS's differed from the RPA's by 2 and 4% of it (root mean squares), though their gaps are 19 and 23% wider. None of those was a one-electron level, or that of a hydroxyl's own search. At 16 sites in ten oxides with other cations than In, Ga and Zn, about 50% more starts were added to r²SCAN's search for a hydroxyl at −1. Fourteen kept their energy within 0.05 eV. One came out 0.09 eV higher, and one 0.74 lower, which lowers its level by about a third of r²SCAN's gap. The following tests are of the same methods in amorphous In–Ga–Zn oxides. At 34 sites r²SCAN's search was repeated with twice the effort and another seed. Of their 60 forms, 49 kept their energy within 0.05 eV. Seven came out lower, by up to 0.4 eV (about 30% of r²SCAN's gap), and four higher, by up to 0.75. Forms in five compositions were relaxed again in cells eight times as large, in r²SCAN at the lower cutoff and with no new search. Some bare vacancies then gave their electrons to the band, and fell by 0.4 to 1.5 eV (30% of r²SCAN's gap or more), so the small cell can hold forms that a film wouldn't. They were all three neutral ones whose filled level lay within 0.3 eV of the conduction edge, three of 13 from there to 0.7, and seven of nine at +1 within 0.6, but none of 13 deeper forms. With electrons kept at the defect, 39 levels moved by 0.05 eV (root mean square; 4% of that gap), and 81 formation energies by 0.06, but 20 others, in which more than five atoms move over 0.5 Å, by 0.18 (15%). Those tests were made before the hydroxyl was searched at −1. With about twice the starts its energy stayed within 0.05 eV at 17 of 24 sites, fell at six, by up to 0.3 eV (about 25% of r²SCAN's gap), and rose at one, by 0.4. A site then also starts from the whole cell's other minima, which lowered about one in eight, by a median of 0.3 eV and up to 1.2. Others may be missed by as much. In cells eight times as large, 20 forms with two electrons trapped beside one H were relaxed again too. Five of the nine whose filled level lay over r²SCAN's conduction edge or within 0.3 eV of it gave them to the band, but none of 11 deeper ones. With their electrons kept, their levels moved by 0.05 eV (root mean square; 3% of r²SCAN's gap). With the hydroxyl, 13 r²SCAN levels differed in VASP by 0.02 eV (2% of the gap), and 11 lay on average 0.57 eV over the RPA's, HSE06's 0.36 over, DD-PBE0's 0.04 under and HISS's 0.06 over (19, 12, 1 and 2% of G₀W₀'s gap). The correction for images puts its whole charge at the H, which by a model of two point charges lowers its level by about 0.02 eV.", "lab_check": "Nothing that this method gives for defects in this film has been checked against measurements. Against six measured amorphous oxides with Sn or Mg, HSE06's gaps were on average 31% too narrow, and HISS's and DD-PBE0's 12 and 15% off (root mean squares). What follows is of the same method in oxides of In, Ga and Zn alone. We found no measured thermodynamic level or formation energy of this defect in an amorphous film, so those and their trends with composition are unchecked. r²SCAN and HSE06 make H a shallow donor in crystalline ZnO, In₂O₃ and β-Ga₂O₃, as H or muonium is observed to be, while DD-PBE0 and HISS put its (+1/−1) level 0.3 eV under β-Ga₂O₃'s conduction edge. In dense amorphous InGaZnO₄ each method makes the lowest H⁺ stabler than the lowest H⁻ up to the conduction edge, in all eight cells, and in HSE06 no neutral atom was stable at any of 58 sites, as measured carriers and muons imply. A hydroxyl beside two trapped electrons, which was searched after that check, is stabler than the cell's lowest H⁺ at the edge in one of them in DD-PBE0 and HISS, and in none in r²SCAN or HSE06. With no bar set, H⁻'s filled level there (at the 50 or so sites where it stood out from the valence band) was on average 27% shallower in HSE06 than a measured state that grows with H but may be OH's, and 3 to 6% deeper in HISS and DD-PBE0. Five of hydrogen's harmonic wavenumbers in crystalline ZnO and In₂O₃ were 5.3% from measured ones in r²SCAN (root mean square, with the stretches' anharmonicity taken out), which just misses our bar of 5%. HSE06's gap of amorphous InGaZnO₄ is 21% under measured ones, and DD-PBE0's and HISS's are 8 to 9% over.", "cell": {"atoms": "In50 Ge10 O95", "side_Å": 12.77, "film's_density_g/cm³": 6.45}, "site": "cell 5, site 82, an O that was chosen at random, apart from its cell's others", "cell's_gap_eV": {"r²SCAN": 1.22, "HSE06": 2.17, "DD-PBE0": 2.96, "HISS": 3.09, "HSE06, relaxed": 2.23}, "calculated_static_permittivity_in_the_correction": 15.0, "charges": [{"charge": "+1", "starting_structures": "54, of which 7 went to another place or bonding", "hydrogen_is": "a hydroxyl", "hydrogen": [{"nearest_O_Å": 0.993, "next_O_Å": 1.66, "between_those_O_Å": 2.64, "nearest_O's_metals": "In at 2.13 Å (6 O), In at 2.19 Å (5 O), In at 2.29 Å (6 O)", "Bader_charge_e": 0.61}], "from_the_chosen_site_Å": 2.67, "film's_change": {"furthest_move": "In by 0.25 Å"}, "atoms_within_3.5_Å_xyz": "H 0.00 0.00 0.00; O -0.32 0.16 0.93; O 0.78 -0.22 -1.45; In 1.66 -0.08 1.83; In -1.32 2.02 0.65; In 0.28 -2.29 -0.98; O -1.73 -1.73 -0.71; Ge -0.02 1.04 -2.38; O 1.55 -2.00 0.77; O -1.37 1.73 -1.55; In -2.13 -1.19 1.31; O 2.82 0.94 0.50; O 0.46 3.13 0.82; O -3.10 0.74 1.03; In 2.95 0.47 -1.55; O 1.35 2.19 -2.33", "H's_wavenumbers_cm⁻¹": [3150, 1209, 1012], "formation_energy_eV": {"r²SCAN": -1.07, "HSE06": -0.88, "DD-PBE0": -0.54, "HISS": -0.47, "HSE06, relaxed": -0.83}, "of_which_the_images'_correction_in_r²SCAN_eV": 0.1, "a_lower_form_one_hop_away": {"hop": "the proton moves to another O", "barrier_in_r²SCAN_eV": 0.75, "formation_energy_eV": {"r²SCAN": -1.28, "HSE06": -1.13, "DD-PBE0": -0.8, "HISS": -0.75, "HSE06, relaxed": -1.09}}, "to_add_for_a_free_energy_eV": {"for its H, against 0.05 bar of H₂": {"100 °C": 0.45, "250 °C": 0.58}}}, {"charge": "0", "searched_without": "any start from the hydroxyl beside trapped electrons, which with one electron may be a form too, and the lowest", "starting_structures": "2, of which 2 gave electrons to the conduction band", "no_form": "r²SCAN found none here, and the hybrids weren't tried."}, {"charge": "−1", "searched_as": "H⁻ on metal", "starting_structures": "45, of which 20 gave electrons to the conduction band and 3 went to another place or bonding", "hydrogen_is": "H on metal", "hydrogen": [{"nearest_O_Å": 2.45, "its_metals": "In at 1.81 Å (5 O), In at 2.24 Å (6 O)", "Bader_charge_e": -0.43}], "from_the_chosen_site_Å": 3.25, "film's_change": {"furthest_move": "O by 0.87 Å", "move_over_0.5_Å": "1 O and 1 In", "bonds_broken": "2 In–O", "bonds_made": "1 In–O"}, "atoms_within_3.5_Å_xyz": "H 0.00 0.00 0.00; In -1.45 1.00 -0.39; In -0.09 -1.96 -1.08; O 0.25 0.76 2.32; In 0.87 -1.19 1.96; O -1.99 -1.12 -1.02; O 1.79 1.57 -1.04; O 0.70 -0.58 -2.46; O 1.83 -1.98 0.02; O -0.81 -2.22 1.40; O -0.96 2.95 0.27; In 2.67 -0.56 -1.57; O -0.84 2.04 -2.43; O -2.52 1.32 1.72; Ge -1.33 0.91 2.94", "H's_wavenumbers_cm⁻¹": [1422, 899, 727], "highest_filled_Kohn–Sham_level_with_over_8%_on_H,_where_near_or_over_the_valence_edge_eV": {"r²SCAN": -0.71, "HSE06": -1.52, "DD-PBE0": -2.28, "HISS": -2.3, "HSE06, relaxed": -1.58}, "formation_energy_eV": {"r²SCAN": 1.88, "HSE06": 1.76, "DD-PBE0": 1.41, "HISS": 1.39, "HSE06, relaxed": 1.72}, "of_which_the_images'_correction_in_r²SCAN_eV": 0.09, "to_add_for_a_free_energy_eV": {"for its H, against 0.05 bar of H₂": {"100 °C": 0.3}}}, {"charge": "−1", "searched_as": "a hydroxyl beside two trapped electrons", "starting_structures": "100, of which 65 gave electrons to the conduction band, 7 went to another place or bonding and 2 trapped their charge elsewhere in the film", "hydrogen_is": "a hydroxyl", "hydrogen": [{"nearest_O_Å": 0.997, "next_O_Å": 1.6, "between_those_O_Å": 2.58, "nearest_O's_metals": "In at 2.19 Å (6 O), In at 2.28 Å (6 O), In at 2.28 Å (5 O)", "Bader_charge_e": 0.62}], "trapped_electrons": {"of_the_highest_filled_level": "Ge with 3 O has 25% (and gains 0.91 e), In with 5 O has 8% (and gains 0.21 e)", "closest_of_those_metals": "Ge–In at 2.59 Å, against 3.08 in the perfect film"}, "from_the_chosen_site_Å": 3.16, "film's_change": {"furthest_move": "O by 1.50 Å", "move_over_0.5_Å": "1 O", "bonds_broken": "1 Ge–O", "bonds_made": "2 In–O"}, "atoms_within_3.5_Å_xyz": "H 0.00 0.00 0.00; O -0.65 -0.63 0.41; O 0.89 0.95 -0.93; In -2.51 0.31 -0.25; O -0.15 -1.31 -2.33; Ge 1.80 2.05 0.05; In -0.87 -2.58 -0.74; In 1.89 -1.43 -1.59; O -1.84 2.20 0.40; In -0.33 -1.57 2.47; O 1.15 -2.78 -0.04; In 0.15 0.72 -3.03; O -1.74 1.28 -2.30; O 2.40 1.38 1.56; O -2.82 -1.77 -0.86; O 3.35 -0.69 -0.41; O 1.67 -1.38 2.74", "H's_wavenumbers_cm⁻¹": [3055, 1107, 993], "trapped_electrons'_Kohn–Sham_level_eV": {"r²SCAN": -0.54, "HSE06": -1.19, "DD-PBE0": -1.94, "HISS": -1.86, "HSE06, relaxed": -1.28}, "formation_energy_eV": {"r²SCAN": 0.45, "HSE06": 0.33, "DD-PBE0": -0.01, "HISS": -0.02, "HSE06, relaxed": 0.31}, "of_which_the_images'_correction_in_r²SCAN_eV": 0.08, "to_add_for_a_free_energy_eV": {"for its H, against 0.05 bar of H₂": {"100 °C": 0.44}}, "relaxed_at_+1,_in_r²SCAN_at_the_lower_cutoff": {"over_the_form_given_at_+1_eV": 0.27, "film's_furthest_atom_from_its_first_place_Å": 0.77}}], "level_(+1/−1)_from_the_conduction_edge_eV": {"r²SCAN": 0.76, "HSE06": 0.61, "DD-PBE0": 0.26, "HISS": 0.22, "HSE06, relaxed": 0.57}, "that_level_with_each_form_at_−1_eV": {"searched as H⁻ on metal": {"r²SCAN": 1.47, "HSE06": 1.32, "DD-PBE0": 0.98, "HISS": 0.93, "HSE06, relaxed": 1.28}, "searched as a hydroxyl beside two trapped electrons": {"r²SCAN": 0.76, "HSE06": 0.61, "DD-PBE0": 0.26, "HISS": 0.22, "HSE06, relaxed": 0.57}}, "that_level_with_the_lower_forms_one_hop_away_eV": {"r²SCAN": 0.87, "HSE06": 0.73, "DD-PBE0": 0.39, "HISS": 0.36, "HSE06, relaxed": 0.7}, "stable_charge_at_the_conduction_edge,_before_any_hop": {"r²SCAN": "+1", "HSE06": "+1", "DD-PBE0": "+1", "HISS": "+1", "HSE06, relaxed": "+1"}, "those_methods_agree_on_it": true, "note_on_the_runs": "A run of rough relaxations has up to four, with the time of all and the steps of the longest.", "run_times": ["rough r²SCAN relaxations of a search, in our DFT code, 59 runs (155 to 156 atoms): 59 to 3,022 s each on 4 vCPUs (AMD EPYC, AMD EPYC 9755, Intel Xeon).", "relaxations with a learned potential, and not DFT, 2 runs (156 atoms): 3 to 7 s each on one shared H100.", "r²SCAN relaxation and single point, in our DFT code, 6 runs (155 to 156 atoms): 191 to 515 s each on 8 vCPUs (AMD EPYC 9755, Intel Xeon).", "single points in HSE06, DD-PBE0, HISS, with the search for lower states, in our DFT code, 4 runs (155 to 156 atoms): 38 to 59 s each on one H100.", "HSE06 relaxation and single point, in our DFT code, 4 runs (155 to 156 atoms): 21 to 28 s each on one H100.", "r²SCAN force constants by finite differences, in our DFT code, 3 runs (156 atoms): 199 to 452 s each on 8 vCPUs (AMD EPYC, AMD EPYC 9755).", "the molecule H₂ in each method, in our DFT code (2 atoms): 46 s on one H200.", "single points in r²SCAN, HSE06, DD-PBE0, HISS, with the search for lower states, in our DFT code (155 atoms): 113 s on one H100.", "single points in HSE06, with the search for lower states, in our DFT code (155 atoms): 34 s on one H100."]}